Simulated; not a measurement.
{"formula": "KBaCrCl6", "space_group": "P-31c", "property": "refractive index and optical absorption", "method": {"name": "r²SCAN+U+rVV10 by independent particles, moved to HSE06's gap, without excitons, local fields, phonons or spin–orbit coupling", "program": "dft", "known_error": "We have no test on magnets, and in our tests on 54 other crystals with direct gaps over 1.2 eV, it missed the refractive index measured below the gap by 3% on average."}, "notes": ["In a magnet one shift for all transitions is crude, and those within an ion's own shell, which colour many such crystals, are missing.", "The onsets share the error of HSE06's gap. In our tests on 44 magnetic insulators of 3d metals, HSE06 missed the measured gap, mostly an edge of absorption, by 0.7 eV on average, and was usually too wide.", "Coordinates of k are in the reciprocal axes of the conventional cell.", "The remaining notes are on the crystal's structure and ground state.", "In our tests on five chlorides and bromides, the gap in r²SCAN with a U was up to 1.5 eV too narrow.", "r²SCAN+U+rVV10 can choose the wrong magnetic order, or give one to a crystal that really has none."], "caution": "The crystal's structure or ground state is in some doubt; see the notes after the results.", "values": {"refractive_index_at_long_wavelengths": 1.73, "electronic_permittivity": 2.98, "refractive_index_at_589_nm": 1.76, "refractive_index_at_589_nm_by_polarisation": {"across c": 1.77, "along c": 1.74}, "birefringence_at_long_wavelengths": 0.026, "birefringence_at_589_nm": 0.027, "abbe_number": 28, "onset_of_direct_absorption_at_1_per_μm_eV": 4.21, "onset_above_band_gap_eV": 0.14, "onset_of_direct_absorption_at_10_per_μm_eV": 4.27, "direct_absorption_at_589_nm_per_μm": 0, "efficiency_of_an_ideal_solar_cell_0.5_μm_thick_by_direct_absorption_percent": 0.0}, "structure": {"cell": {"a": 7.326, "c": 11.286}, "sites": [["K", "2b", 0, 0, 0], ["Ba", "2c", "1/3", "2/3", 0.25], ["Cr", "2d", "2/3", "1/3", 0.25], ["Cl", "12i", 0.0716, 0.4021, 0.6285]], "relaxed_in": "r²SCAN+U+rVV10 (U = 1 eV on Cr)", "starting_structure": "a calculated one from the Alexandria database"}, "ground_state": {"method": "r²SCAN+U+rVV10", "program": "dft", "energy_above_hull_meV_per_atom": 79, "magnetic_order": "ferromagnetic", "kind_of_order_is_decided_in_this_method": false}, "notes_on_the_results": {"notes": ["Every transition is moved up by 1.12 eV, which makes the least direct gap 4.17 eV, as in HSE06. The band gap in HSE06 is 4.07 eV, and without phonons nothing is absorbed between the two.", "The transition across r²SCAN+U+rVV10's least direct gap, at a point near k = (0.6, −0.29, 0.33), is forbidden or nearly so: its Kane energy 2|p|²/m is under 0.01 eV. The first transition at that point whose mean Kane energy is 1 eV or more lies 1.46 eV higher. But absorption is strong just above that gap, so the transition across the least direct gap doesn't describe the edge.", "The polarisations' onsets lie close together: their spread, from where one reaches 1 per μm to where all do, is 0.01 eV.", "Up to 11 eV, the mean ε₂, smoothed by 0.1 eV, has 5 peaks, of which the lowest in energy and the most prominent are 0.63 at 4.3 eV, 2.0 at 5.0 eV, 5.5 at 6.5 eV and 3.6 at 9.9 eV.", "The remaining notes are on the crystal's structure and ground state.", "The magnetic order is undecided, since the lowest states are too close to rank with confidence. The spins lie 7.1 Å or more apart and hardly couple, so they would be paramagnetic at all but the lowest temperatures."]}, "run_times": {"this_property": ["HSE06 single point with band energies (18 atoms, 12 k-points, bands at 3 k-points, spin-polarised): 1.7 min on 16 vCPUs (Intel Xeon).", "r²SCAN+U+rVV10 single point with independent-particle optics (18 atoms, 96 k-points, 191 bands, k·p interpolation between the k-points, spin-polarised): 91 s on 16 vCPUs (Intel Xeon).", "r²SCAN+U+rVV10 single point with independent-particle optics (18 atoms, 96 k-points, 1 k-point for the optics, 59 empty bands, spin-polarised): 84 s on 16 vCPUs (Intel Xeon).", "Together these used 74 vCPU-minutes."]}}